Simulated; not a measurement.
{"formula": "Ba2CoCuN", "space_group": "P4/mmm", "property": "optical response and colour of a metal", "method": {"name": "r²SCAN", "program": "dft", "known_error": "In our tests on 21 metals, its reflectance near 633 nm missed the measured one by 4 percentage points in the median, but by 19 to 28 in copper, TiN and AuAl₂, and in an earlier test by 38 in VN."}, "notes": ["The spectrum is that of independent particles, without local fields or spin–orbit coupling. The free electrons' damping isn't calculated, but taken as 0.1 eV. The transitions between bands are smeared by 0.1 eV, and their lifetimes, which would smooth peaks and dips, are left out.", "A reflectance is a flat surface's at normal incidence, and the colour is that of its mirror reflection in daylight. They and ε are means over polarisations. The film is free-standing and has that mean ε, and the sunlight is AM1.5G. The sphere is far smaller than the wavelength, and a value for a range is a mean over photon energy. The dip is the lowest clear local minimum from 390 to 750 nm, and its place is only rough.", "r²SCAN puts the filled d bands of Cu too high, so any transitions from them begin too low, in a true metal by some tenths of an eV. These are the figures of the magnetic order that is given, and can change much with that order. The plasma energy and colour can be far off if the moments are false.", "The lowest plasmon is taken as the first energy at which ε₁ rises through zero with an ε₂ under 2, or under 5 if that zero is sharp.", "The remaining notes are on the crystal's structure and ground state.", "r²SCAN can give a metal moments that are too large, or that the real one lacks, and can choose the wrong order.", "r²SCAN puts the magnetic metals Cr, Fe and Co too low in energy beside many of their compounds, so this crystal's energy above the hull may be too high."], "structure": {"cell": {"a": 5.723, "c": 3.559}, "sites": [["Ba", "2e", 0, 0.5, 0.5], ["Co", "1a", 0, 0, 0], ["Cu", "1c", 0.5, 0.5, 0], ["N", "1b", 0, 0, 0.5]], "relaxed_in": "r²SCAN", "starting_structure": "a calculated one from the Alexandria database"}, "values": {"unscreened_plasma_energy_of_free_electrons_eV": 3.24, "least_unscreened_plasma_energy_over_polarisations_eV": 2.83, "polarisation_of_plasmon_and_onset": "across c", "lowest_plasmon_eV": null, "interband_onset_eV": null, "reflectance_percent": {"450 nm": 44, "550 nm": 44, "633 nm": 38, "650 nm": 36}, "permittivity_at_633_nm": {"ε1": 6.0, "ε2": 12}, "dip_in_reflectance": {"wavelength_nm": 700, "reflectance_percent": 33}, "interband_ε2": {"0.5 eV": 11, "0.75 eV": 18, "1 eV": 11, "1.25 eV": 16, "1.5 eV": 11, "2 eV": 13, "3 eV": 7.9, "5 eV": 2.9}, "colour_CIELAB": {"L*": 71, "a*": -2, "b*": 0, "C*": 2}, "sunlight_absorbed_by_an_opaque_piece_percent": 55, "daylight_through_a_10_nm_film_percent": 34, "width_of_hyperbolic_range_eV": 0.07, "absorption_of_a_small_sphere_in_water_um2_per_um3": {"400 to 700 nm": 20, "700 to 1350 nm": 10}, "mean_interband_ε2_from_800_to_2500_nm": 14}, "ground_state": {"method": "r²SCAN", "program": "dft", "energy_above_hull_meV_per_atom": 83, "magnetic_order": "antiferromagnetic"}, "notes_on_the_results": {"notes": ["The free electrons' plasma energy is 3.24 eV (3.4 across c and 2.8 along c). The plasmon is given for light polarised across c, where the crystal conducts best. That polarisation's ε₁ first rises through zero at 0.94 eV, but with an ε₂ of 7.3 that is too damped to count as a plasmon. That polarisation has no plasmon up to 20 eV. By axis, the lowest plasmons are: none under 8 eV (a zero at 0.94 eV is too damped) across c and 7.04 eV (a zero at 0.43 eV is too damped) along c.", "Up to 8 eV, the mean ε₂ of the transitions between bands has local peaks of 19 at 0.7 eV, 16 at 1.2 eV, 14 at 2.1 eV and 3.0 at 7.5 eV. For light polarised across c, the ε₂ of the transitions between bands is already over 1 at 0.3 eV, the lowest energy that is looked at, so no onset is given.", "At 633 nm, by axis, ε is 5.6 + 8.2i across c and 6.7 + 20i along c. Depending on the polarisation, it reflects 33% across c and 50% along c, a contrast of 17 points.", "Between 0.5 and 5 eV, a small sphere of it in water absorbs with its most prominent peak at 4.72 eV, where its cross-section for each volume is 92 μm² per μm³ and ε is −0.92 + 3.4i. The sphere's plasmon needs ε₁ near −3.5 and a small ε₂.", "From 0.50 eV to 0.57 eV the crystal is hyperbolic: ε₁ is negative for one polarisation and positive for another, and in both larger in size than ε₂. The loss matters least at 0.52 eV, where ε is −40 + 18i across c and 22 + 18i along c. Its lower end is set by the positive ε₁, and just beyond it ε is 15 + 15i along c. Its upper end is set by the positive ε₁, and just beyond it ε is 29 + 30i along c."]}, "run_times": {"this_property": ["r²SCAN single point with independent-particle optics (10 atoms, 360 k-points, 180-point k-mesh for the optics, 159 bands, k·p interpolation between the k-points, spin-polarised): 2.6 min on 4 vCPUs (AMD EPYC)."]}}